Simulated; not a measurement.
{"formula": "Sc3Ru3Ge2As", "space_group": "P-62m", "property": "Mössbauer parameters", "of": {"nucleus": "99Ru"}, "method": {"name": "r²SCAN", "program": "dft", "known_error": "In our tests its isomer shifts missed 11 measured ones by 0.06 mm/s on average, of a range of 1.9."}, "notes": ["The parameters are for atoms at rest. Velocities are for the γ ray of 89.4 keV. The coupling is eQVzz, for the excited level's tabulated quadrupole moment Q of +231 mb (Stone, IAEA, INDC(NDS)-0833, 2021).", "The isomer shift is against Ru metal, from the density at the nucleus by a straight line that is fitted to the measured shifts of 11 sites. Four of those are complex ions, which we calculated in salts of our own choice. We haven't compared this nucleus's calculated couplings with measured ones."], "structure": {"cell": {"a": 6.863, "c": 3.574}, "sites": [["Sc", "3f", 0.405, 0, 0], ["Ru", "3g", 0.7538, 0, 0.5], ["Ge", "2d", "1/3", "2/3", 0.5], ["As", "1a", 0, 0, 0]], "relaxed_in": "r²SCAN", "starting_structure": "a calculated one from the Open Quantum Materials Database"}, "values": {"sites": {"Ru": {"isomer_shift_mm_per_s": -0.44, "quadrupole_coupling_mm_per_s": 0.64, "Vzz_1e21_V_per_m2": 8.23, "asymmetry": 0.57, "Vzz_axis": "along c"}}}, "ground_state": {"method": "r²SCAN", "program": "dft", "energy_above_hull_meV_per_atom": 76, "magnetic_order": "none"}, "notes_on_the_results": {"notes": ["By Löwdin's projections, Ru's d orbitals hold 7.49 electrons, and dxy + dx²−y² − (dxz + dyz)/2 − dz² is −0.05, with z along the axis of Vzz. These counts move charge from anions to cations, so they compare only between sites with like neighbours, and to about 0.03 electron. A positive imbalance makes Vzz more positive, but uneven p orbitals, which aren't counted, often outweigh it."]}, "run_times": {"this_property": ["r²SCAN single point with electric field gradients (9 atoms, 3,312 k-points): 19 s on 16 vCPUs (AMD EPYC).", "r²SCAN single point with electric field gradients (9 atoms, 1,800 k-points): 51 s on 4 vCPUs (Intel Xeon).", "r²SCAN single point (9 atoms, 896 k-points): 41 s on 4 vCPUs (AMD EPYC).", "Together these used 11 vCPU-minutes."]}}